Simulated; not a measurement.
{"formula": "Ba2HfZrO6", "space_group": "Fm-3m", "property": "large polarons", "method": {"name": "r²SCAN, by Fröhlich's model and Feynman's solution of it, from the band masses, the Born charges and the vibrations at Γ", "program": "dft", "known_error": "In our tests on six simple semiconductors and halides, the electrons' coupling lay within 20% of the value that follows from measurements in five (listed by Devreese, arXiv:cond-mat/0004497) and was half of it in CuCl (whose measured phonon we took from memory), and holes, edges of d or f bands and compounds of Pb, Bi or Po weren't tested."}, "notes": ["Spin–orbit coupling is left out. Where an edge is made of the levels of Hf, other than s levels, it can change that carrier's mass severalfold, and the other values change with the mass.", "Masses are in electron masses, at the polar phonons' energy from each band edge, and α is the Fröhlich coupling. The model leaves out short-range forces, which can trap a carrier whatever its α.", "The remaining notes are on the crystal's structure and ground state.", "The gap in r²SCAN is typically 20 to 30% too narrow, by our tests."], "caution": "Some of these results are doubtful; see the notes after them.", "values": {"electron_frohlich_coupling": 2.26, "electron_polaron_binding_meV": 160, "electron_polaron_mass_m_e": 0.89, "hole_frohlich_coupling": 4.06, "hole_polaron_binding_meV": 294, "hole_polaron_mass_m_e": 5.6, "mean_longitudinal_polar_phonon_meV": 68}, "structure": {"cell": {"a": 8.382}, "sites": [["Ba", "8c", 0.25, 0.25, 0.25], ["Hf", "4a", 0, 0, 0], ["Zr", "4b", 0.5, 0.5, 0.5], ["O", "24e", 0.2491, 0, 0]], "relaxed_in": "r²SCAN", "starting_structure": "a calculated one from the Alexandria database"}, "ground_state": {"method": "r²SCAN", "program": "dft", "energy_above_hull_meV_per_atom": 0, "magnetic_order": "none"}, "notes_on_the_results": {"notes": ["ε∞ is 4.41 and ε₀ is 44.6, and 1/ε∞ − 1/ε₀, as a mean over directions, is 0.204. The longitudinal polar modes that screen most lie between 48 and 85 meV.", "Electrons, at Γ: the conductivity mass is 0.55, and α uses ⟨√m⟩² = 0.60, over 3 bands. Summed over the polar modes, α is 2.26, and with a mean phonon of 68 meV the length √(ħ/2mω) is 9.7 Å. The polaron is bound by 160 meV, and its mass is 0.89. The bands' mixing, which is left out, would make the polaron heavier. By direction and band, the masses run from about 0.37 to 2.3 or more, so one mass stands for them only roughly.", "Holes, at Γ: the conductivity mass is 1.9, and α uses ⟨√m⟩² = 1.9, over 3 bands. Summed over the polar modes, α is 4.06, and with a mean phonon of 68 meV the length √(ħ/2mω) is 5.4 Å. The polaron is bound by 294 meV, and its mass is 5.6. The bands' mixing, which is left out, would make the polaron heavier. By direction and band, the masses run from about 0.90 to 15 or more, so one mass stands for them only roughly. So heavy a carrier, with so short a length, may really be a small polaron, which this model doesn't describe."]}, "run_times": {"this_property": ["r²SCAN DFPT Γ-point phonons, permittivity and Born charges with their ground state (10 atoms, 4×4×4 k-mesh, further k-points of its own for the field's response): 54 s on 4 vCPUs (AMD EPYC).", "r²SCAN single point with band energies (10 atoms, 4×4×4 k-mesh, bands at 49 k-points): 11 s on 4 vCPUs (AMD EPYC).", "Together these used 4.3 vCPU-minutes."]}}